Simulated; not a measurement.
{"defect": "N in place of O", "place": "5.2 Å into the amorphous Al₂O₃ from interface 2, amorphous InGaZnO₄ over amorphous Al₂O₃", "stack": "amorphous Al₂O₃ on amorphous InGaZnO₄", "series": ["N on the O site in a stack of amorphous Al₂O₃ on amorphous InGaZnO₄, by its depth at interface 2, amorphous InGaZnO₄ over amorphous Al₂O₃"], "model": "The clean cell has 270 atoms and is 11.0 × 11.0 Å in the plane. It repeats 14 Å of amorphous InGaZnO₄ and 11 Å of amorphous Al₂O₃, with no vacuum. The periodic stack has 14 Å of amorphous InGaZnO₄ and 11 Å of amorphous Al₂O₃, with two abrupt interfaces and no hydrogen. Both glasses were melted and quenched together, with walls to keep their cations from mixing, on the learned potential NEP89, and then annealed on the learned potential PET-MAD, while a restraint kept the layers from polarising along the normal. This one was chosen from 8 that r²SCAN relaxed, by their energies, gaps, built-in fields and odd coordinations. r²SCAN aged it by keeping whichever of 630 local disturbances lowered it, and relaxed its atoms and its period at a fixed area. The disorder of so small a cell leaves a built-in field of about 0.4 V/nm in the amorphous InGaZnO₄, in r²SCAN. It is one model of many possible local structures.", "method": "Plane-wave PAW DFT in our DFT code, with waves that fade out about a cutoff of 510 eV and end at 561, the one k-point (¼, ¼, ¼) and 0.01 eV of Gaussian smearing. The meta-GGA r²SCAN and the screened hybrid HSE06 each relaxed all the atoms, at a fixed lattice. The learned potential PET-MAD, which knows no charge, relaxed 50 starts near this site and proposed 15 forms. Rough neutral single points, and then the relaxed states' orbitals, suggested which charges could be stable with the Fermi level between about 0.1 and 4.2 eV on HSE06's scale below. No charge past ±4 was tried, nor past ±2 in a cell that differs from the clean one only by an O atom or an added H. This case is an exception, as its search went on to +5. r²SCAN relaxed the likeliest forms, and some that were built by rule, with the charge +5, +4, +3, +2, +1, 0 or −1. In each charge that it held, it also relaxed any new form among the lowest two that another learned potential found from those forms and 32 or more distortions. That search had two rounds, whose starts and forms are counted together, repeats included. The second had more and other distortions, and handed up to twice as many forms to r²SCAN. In the end, in the model of the images, one Gaussian and its dipole were replaced, unless that gave a lower energy, by three Gaussian charges of either sign, at the defect's centre and 4 Å above and below it, which add up to its own and are fitted to the far atoms' potential. The forms were then ranked again. HSE06 relaxed the lowest of them and further starts, with the charge +5, +4, +3, +2, +1, 0 or −1. Each charge's lowest state was then solved again, in every functional, with a free spin and a search for lower electronic states. A charge counts only if it stays at the defect. Its periodic images are removed by this study's own solution of Komsa and Pasquarello's model, with a Gaussian charge and a fitted dipole between layers of calculated permittivity, lined up at the far atoms. As a check, HSE06 relaxed each state again in a cell of twice the area, without that search. A layer's band edges are calculated apart, in the same functional on a k-mesh, and lined up by the potential at its inner atoms. They are the bulk material's, and lack a thin layer's confinement, though a monolayer's are those of the lone sheet. A crystal's have r²SCAN's shift from spin–orbit coupling, which nothing else has, and a glass's lie in the tails of its bands. No energy has vibrations or temperature.", "known_errors": "Against 10 measured levels of dangling bonds at Si and SiC under SiO₂, HSE06 was 0.58 eV off on average (28% of the gap). That failed our check, as it did no better between like cases than predicting no change. On Si its +1/0 levels were on average 0.31 eV too low (28%), and its 0/−1 levels 0.13 eV too high (12%). On SiC those of a C adatom over a second-layer C, which may not be the measured centre, were 2.01 eV too high (62%). Against 46 measured levels of main-group defects in bulk crystals, placed in the middle of such stacks' channels, HSE06 gave a value for 43, and was 0.13 eV off on average (7% of the gap). That missed our marks, but beat predicting no change between like cases. Against 24 measured levels of transition metals placed likewise, HSE06 was 0.18 eV off on average (13% of the gap). That passed our check. Against 9 measured levels in insulators, which are less surely assigned, HSE06 gave a value for 7, and was 0.54 eV off on average (8% of the insulator's calculated gap), mostly too low. That missed our marks, but beat predicting no change between like cases. Against 36 measured valence offsets at insulators, HSE06 was 0.73 eV off on average (36% of their size), mostly too low. That missed our marks, but beat predicting no change between like cases. HSE06's isotropic hyperfine couplings were a median of 22% from 9 measured ones. That missed our marks, but beat predicting no change between like cases. This stack's HSE06 barrier for holes from amorphous InGaZnO₄ into amorphous Al₂O₃, as a mean over its interfaces, is 1.21 eV (127%) under one laboratory's measurement, and has the opposite sign, so which side's band edge is the higher is probably wrong here. A 4×4 k-mesh moved r²SCAN's formation energies of seven defects by up to 0.03 eV (about 1%) in a stack on Si that is 12 Å wide, and a Si vacancy's by 0.18 eV (about 5%) in one of 11 Å. The search for forms had one round unless the method says two, and it can miss a lower one, above all in a glass. After one round, a harder search put some charge over 0.1 eV lower in r²SCAN in 18 of 70 random defects, by 0.55 eV on average (19% of those formation energies) and up to 1.3. After two, a third round did so in 8 of 50 others, by 0.47 eV on average (23% of those formation energies) and up to 1.0. A state with fewer than two unpaired electrons had our DFT code's light search for lower electronic states, and its standard one lowered none of 180 such states. In 139 defects, VASP's r²SCAN levels on the same structures differed by 0.02 eV on average (0.8% of the first layer's HSE06 gap).", "notes": ["In r²SCAN charge +4 lies 0.19 eV lower, by its relaxation alone, once the defect has moved to a site nearby, which isn't counted here.", "In HSE06 these atoms have left their sites in the clean stack, by up to 2.0 Å: in charge +5, O233; in charge +4, N271, O233, O236 and O270; in charge +3, N271; in charge +2 and +1, O236. The energies and levels of such a charge include that rearrangement.", "In HSE06's charge +5, +4 and +3 the stack has rebonded well beyond the defect, and an atom over 5 Å away has moved by over 1 Å. Its energy and levels include that rearrangement.", "In HSE06's charge +5, +4, +3, +2 and +1 the atoms that have moved or rebonded reach nearly or right across the cell, so that form may need its own periodic images. ", "In HSE06 the far atoms' potential fits the model of charge +5 and +4 poorly, so its correction is less sure.", "The defect may have further levels in its own layer's wider gap, since a charge whose orbital lies in the bands of amorphous InGaZnO₄ can't be kept on it here.", "A level within about 1 eV of an edge of amorphous Al₂O₃ may be that of a carrier which the glass traps by itself, beside the defect.", "In HSE06 the valence band of amorphous Al₂O₃ reaches into the gap of amorphous InGaZnO₄, to 0.31 eV, so a level or a Fermi level under that lies in that band.", "At a level outside the gap of amorphous InGaZnO₄, one of the two charges would in time give its carrier to those bands. It stays at the defect here, since this thin cell's gap is wider or its own atoms hold it."], "conventions": "Edges, levels and orbitals count from each functional's own valence edge of amorphous InGaZnO₄, where that layer comes nearest to the defect. A formation energy has the Fermi level there, and exchanges atoms with N₂ molecules and O₂ molecules. Atoms keep their numbers in the clean stack. The near atoms' places count from the defect's centre, with z across the layers. Each is at its periodic image nearest that, so a bond may cross the cell's edge. An IAO charge is an atom's charge in our DFT code's intrinsic atomic orbitals. A distortion includes any shift of whole layers against each other, which so small a cell can exaggerate.", "the_site_in_the_clean_stack_in_HSE06": {"atoms": [{"atom": "O234", "bonds_angstrom": ["Al 1.718", "Al 1.764", "Al 1.775"], "bond_angles_degrees": [97.3, 126.8, 132.5], "iao_charge": -0.91}]}, "band_edges_eV": {"HSE06": {"amorphous InGaZnO₄": {"valence": 0.0, "conduction": 2.62}, "amorphous Al₂O₃": {"valence": 0.31, "conduction": 5.75}}, "HISS": {"amorphous InGaZnO₄": {"valence": 0.0, "conduction": 3.55}, "amorphous Al₂O₃": {"valence": 0.25, "conduction": 6.76}}, "TASK": {"amorphous InGaZnO₄": {"valence": 0.0, "conduction": 2.47}, "amorphous Al₂O₃": {"valence": 0.22, "conduction": 6.34}}, "r²SCAN": {"amorphous InGaZnO₄": {"valence": 0.0, "conduction": 1.51}, "amorphous Al₂O₃": {"valence": 0.29, "conduction": 4.66}}}, "lowest held charges as the Fermi level rises through the gap of amorphous InGaZnO₄": {"HSE06": ["+5", "+4", "+2", "+1", "0"], "HISS": ["+5", "+4", "+2", "0", "−1"], "TASK": ["+5", "+4", "0", "−1"], "r²SCAN": ["+5", "+4", "0"]}, "charge_transition_levels": [{"charges": "+5/+4", "eV": {"HSE06": 0.99, "HISS": 1.36, "TASK": 0.25, "r²SCAN": 0.09}, "against amorphous InGaZnO₄": {"in the gap": ["HSE06", "HISS", "TASK", "r²SCAN"]}, "in_HSE06": {"both_charges_can_be_the_lowest": true, "mass_weighted_distortion_angstrom_root_u": 6.8, "note": "The two charges differ in their bonds, so the distortion and any relaxation energy include that rebonding, which may have a barrier.", "from the edges of amorphous InGaZnO₄, eV": {"over_valence": 0.99, "under_conduction": 1.64}, "from the edges of amorphous Al₂O₃, eV": {"over_valence": 0.68, "under_conduction": 4.76}, "at the fixed atoms of charge +5": {"vertical_level_eV": 2.55, "relaxation_energy_eV": 1.57}, "at the fixed atoms of charge +4": {"vertical_level_eV": -0.77, "relaxation_energy_eV": 1.76}}}, {"charges": "+4/+3", "eV": {"HSE06": 2.3, "HISS": 2.78, "TASK": 2.01, "r²SCAN": 1.56}, "against amorphous InGaZnO₄": {"in the gap": ["HSE06", "HISS", "TASK"], "over the conduction edge": ["r²SCAN"]}, "in_HSE06": {"both_charges_can_be_the_lowest": false, "mass_weighted_distortion_angstrom_root_u": 21.0, "note": "The two charges differ in their bonds, so the distortion and any relaxation energy include that rebonding, which may have a barrier.", "from the edges of amorphous InGaZnO₄, eV": {"over_valence": 2.3, "under_conduction": 0.32}, "from the edges of amorphous Al₂O₃, eV": {"over_valence": 1.99, "under_conduction": 3.45}, "at the fixed atoms of charge +3": {"vertical_level_eV": -0.67, "relaxation_energy_eV": 2.97}}}, {"charges": "+4/+2", "eV": {"HSE06": 1.94, "HISS": 2.45, "TASK": 1.24, "r²SCAN": 1.07}, "against amorphous InGaZnO₄": {"in the gap": ["HSE06", "HISS", "TASK", "r²SCAN"]}, "in_HSE06": {"both_charges_can_be_the_lowest": true, "mass_weighted_distortion_angstrom_root_u": 21.2, "note": "The two charges differ in their bonds, so the distortion and any relaxation energy include that rebonding, which may have a barrier.", "from the edges of amorphous InGaZnO₄, eV": {"over_valence": 1.94, "under_conduction": 0.69}, "from the edges of amorphous Al₂O₃, eV": {"over_valence": 1.62, "under_conduction": 3.81}}}, {"charges": "+4/0", "eV": {"HSE06": 2.0, "HISS": 2.5, "TASK": 1.1, "r²SCAN": 1.05}, "against amorphous InGaZnO₄": {"in the gap": ["HSE06", "HISS", "TASK", "r²SCAN"]}}, {"charges": "+3/+2", "eV": {"HSE06": 1.57, "HISS": 2.12, "TASK": 0.47, "r²SCAN": 0.58}, "against amorphous InGaZnO₄": {"in the gap": ["HSE06", "HISS", "TASK", "r²SCAN"]}, "in_HSE06": {"both_charges_can_be_the_lowest": false, "mass_weighted_distortion_angstrom_root_u": 7.8, "note": "The two charges differ in their bonds, so the distortion and any relaxation energy include that rebonding, which may have a barrier.", "from the edges of amorphous InGaZnO₄, eV": {"over_valence": 1.57, "under_conduction": 1.05}, "from the edges of amorphous Al₂O₃, eV": {"over_valence": 1.26, "under_conduction": 4.18}, "at the fixed atoms of charge +2": {"vertical_level_eV": -0.46, "relaxation_energy_eV": 2.04}}}, {"charges": "+2/+1", "eV": {"HSE06": 2.05, "HISS": 2.67, "TASK": 1.0, "r²SCAN": 1.08}, "against amorphous InGaZnO₄": {"in the gap": ["HSE06", "HISS", "TASK", "r²SCAN"]}, "in_HSE06": {"both_charges_can_be_the_lowest": true, "mass_weighted_distortion_angstrom_root_u": 6.9, "note": "The two charges differ in their bonds, so the distortion and any relaxation energy include that rebonding, which may have a barrier.", "from the edges of amorphous InGaZnO₄, eV": {"over_valence": 2.05, "under_conduction": 0.57}, "from the edges of amorphous Al₂O₃, eV": {"over_valence": 1.74, "under_conduction": 3.7}, "at the fixed atoms of charge +1": {"vertical_level_eV": -0.26, "relaxation_energy_eV": 2.32}}}, {"charges": "+1/0", "eV": {"HSE06": 2.07, "HISS": 2.44, "TASK": 0.91, "r²SCAN": 0.96}, "against amorphous InGaZnO₄": {"in the gap": ["HSE06", "HISS", "TASK", "r²SCAN"]}, "in_HSE06": {"both_charges_can_be_the_lowest": true, "mass_weighted_distortion_angstrom_root_u": 19.6, "note": "The two charges differ in their bonds, so the distortion and any relaxation energy include that rebonding, which may have a barrier.", "from the edges of amorphous InGaZnO₄, eV": {"over_valence": 2.07, "under_conduction": 0.55}, "from the edges of amorphous Al₂O₃, eV": {"over_valence": 1.76, "under_conduction": 3.68}}}, {"charges": "0/−1", "eV": {"HSE06": 2.63, "HISS": 3.33, "TASK": 1.74, "r²SCAN": 1.85}, "against amorphous InGaZnO₄": {"over the conduction edge": ["HSE06", "r²SCAN"], "in the gap": ["HISS", "TASK"]}, "in_HSE06": {"both_charges_can_be_the_lowest": true, "mass_weighted_distortion_angstrom_root_u": 7.5, "note": "The two charges differ in their bonds, so the distortion and any relaxation energy include that rebonding, which may have a barrier.", "from the edges of amorphous InGaZnO₄, eV": {"over_valence": 2.63, "under_conduction": -0.01}, "from the edges of amorphous Al₂O₃, eV": {"over_valence": 2.32, "under_conduction": 3.12}, "at the fixed atoms of charge −1": {"vertical_level_eV": 0.33, "relaxation_energy_eV": 2.3}, "eV in a cell of twice the area": 2.63}}], "U = E(q+1) + E(q−1) − 2E(q), in eV, by q": {"+4": {"HSE06": 1.31, "HISS": 1.41, "TASK": 1.76, "r²SCAN": 1.47}, "+3": {"HSE06": -0.73, "HISS": -0.66, "TASK": -1.54, "r²SCAN": -0.99}, "+2": {"HSE06": 0.48, "HISS": 0.55, "TASK": 0.54, "r²SCAN": 0.5}, "+1": {"HSE06": 0.02, "HISS": -0.23, "TASK": -0.09, "r²SCAN": -0.11}, "0": {"HSE06": 0.56, "HISS": 0.89, "TASK": 0.83, "r²SCAN": 0.89}}, "charge_states": [{"charge": "+5", "formation_energy_eV": {"HSE06": -3.27, "HISS": -5.51, "r²SCAN": 1.38}, "in_HSE06": {"net_spin_moment_mu_B": 0, "atoms": [{"atom": "N271", "bonds_angstrom": {"O236": 1.169, "O270": 1.32, "Al158": 1.953}, "bond_angles_degrees": [109.8, 120.4, 127.7], "iao_charge": 0.35}, {"atom": "Ga12", "bonds_angstrom": {"O74": 1.832, "O83": 1.884, "O268": 1.904, "O119": 1.905}, "bond_angles_degrees": [86.3, 93.0, 95.5, 109.9, 135.6, 144.2], "iao_charge": 1.15, "iao_charge_in_the_clean_stack": 1.11}, {"atom": "O259", "bonds_angstrom": {"Al147": 1.724, "Al168": 1.783, "Al180": 2.004}, "bond_angles_degrees": [92.1, 104.9, 139.5], "iao_charge": -0.9, "iao_charge_in_the_clean_stack": -0.88}, {"atom": "In27", "bonds_angstrom": {"O257": 2.058, "O118": 2.112, "O116": 2.152, "O252": 2.229, "O198": 2.334}, "iao_charge": 1.28, "iao_charge_in_the_clean_stack": 1.25}, {"atom": "O69", "bonds_angstrom": {"Al170": 1.743, "Al148": 1.786, "In26": 2.489}, "bond_angles_degrees": [84.8, 107.5, 146.1], "iao_charge": -0.88, "iao_charge_in_the_clean_stack": -0.86}, {"atom": "In40", "bonds_angstrom": {"O90": 2.072, "O130": 2.081, "O78": 2.117, "O246": 2.127, "O103": 2.276}, "iao_charge": 1.3, "iao_charge_in_the_clean_stack": 1.29}, {"atom": "O105", "bonds_angstrom": {"Al149": 1.74, "Al169": 1.753, "Al153": 1.914}, "bond_angles_degrees": [100.7, 112.5, 127.7], "iao_charge": -0.9, "iao_charge_in_the_clean_stack": -0.9}, {"atom": "Zn44", "bonds_angstrom": {"O193": 1.914, "O138": 2.018, "O74": 2.036, "O104": 2.198}, "bond_angles_degrees": [83.0, 83.6, 91.2, 98.0, 135.8, 141.1], "iao_charge": 1.53, "iao_charge_in_the_clean_stack": 1.52}], "new_bonds_angstrom": {"Ga6–O258": 2.2, "In26–O87": 2.49, "In27–O252": 2.23, "Zn44–O104": 2.2, "O69–Al148": 1.79, "O82–Al176": 1.92, "O94–Al152": 1.83, "O105–Al153": 1.91, "O139–Al141": 1.91, "Al146–O213": 2.07, "Al147–O259": 1.72, "Al150–O262": 1.9, "Al157–O230": 1.99, "Al157–O233": 2.06, "Al158–O201": 1.75, "Al158–N271": 1.95, "Al163–O254": 2.03, "Al167–O200": 1.89, "Al167–O270": 2.0, "Al174–O233": 2.02, "Al190–O211": 1.93, "Al192–O216": 1.8, "O236–N271": 1.17, "O270–N271": 1.32}, "broken_bonds_angstrom": {"Ga12–O259": 2.74, "In27–O69": 2.6, "In40–O105": 3.2, "Zn44–O264": 2.63, "O82–Al149": 2.62, "O94–Al148": 3.26, "O98–Al192": 2.54, "O139–Al142": 3.12, "Al141–O233": 3.83, "Al145–O211": 2.91, "Al147–O233": 3.14, "Al148–O214": 2.51, "Al150–O236": 3.04, "Al151–O236": 2.53, "Al152–O201": 3.03, "Al157–O270": 3.97, "Al158–O236": 2.82, "Al159–O219": 3.69, "Al168–O250": 2.91, "Al174–O270": 3.38, "Al184–O200": 2.38, "Al188–O229": 2.77, "Al192–O260": 2.83}, "largest_move_of_a_host_atom_angstrom": {"within 5 Å": 2.04, "beyond": 1.18}, "localised_orbitals": [{"eV": 1.9, "spin": "both", "filling": 0.0, "share_on_the_near_atoms": 0.97, "largest_shares": {"N271": 0.44, "O236": 0.33, "O270": 0.13}}], "included_correction_for_periodic_images_eV": 2.81, "near_atoms_angstrom": {"O270": [-0.19, -0.4, -0.59], "N271": [-0.28, -0.88, 0.64], "Al167": [1.67, 0.2, -1.02], "Al158": [0.7, 0.26, 1.88], "O201": [1.99, 0.38, 0.71], "O236": [-1.08, -1.69, 0.9], "Al150": [-1.82, -0.13, -1.61], "O249": [-0.87, 1.16, 2.17], "O220": [1.23, 1.78, -1.58], "O199": [-1.36, 1.58, -1.94], "O219": [-2.96, 0.54, -0.41], "O213": [1.95, -1.15, -2.16], "O267": [1.42, -0.71, 3.09], "Al159": [-1.04, 2.91, 1.66], "Al183": [0.07, 2.13, -2.81], "O196": [0.78, -3.35, -1.19], "Al152": [3.05, 0.01, 3.53], "Al147": [-4.19, -0.68, -3.45], "Al148": [4.53, -2.69, 4.33], "Al168": [4.69, 0.28, -4.97], "O259": [-4.86, -0.76, -5.03], "Al170": [3.25, 5.22, 3.89], "O118": [-3.86, 4.49, 4.23], "Al169": [3.57, -3.19, -5.49], "Al180": [-4.38, -2.7, -5.21], "O252": [3.88, 3.95, 5.0], "O69": [4.13, -4.42, 4.53], "O83": [4.38, 0.46, -6.69], "O119": [3.35, -2.14, -6.97], "In26": [2.96, -3.68, 6.6], "Al149": [3.12, 4.86, -6.44], "O105": [4.1, -4.79, -5.96], "Al153": [5.27, -5.22, -4.51], "O257": [-4.05, -4.54, 6.4], "O193": [-2.82, 2.08, -8.14], "O116": [-4.66, 3.2, 6.86], "O268": [-4.92, -2.61, -6.93], "O138": [-2.31, -1.58, -8.47], "Ga12": [4.93, -1.18, -7.45], "Zn44": [-3.21, 0.23, -8.44], "In27": [-5.26, 4.94, 5.74], "O198": [4.11, -5.35, 7.25], "O130": [2.83, 5.09, -8.14], "O74": [-4.88, -0.87, -8.81], "O104": [-2.47, 0.36, -10.5], "O246": [-5.37, 5.1, -8.07], "O90": [3.5, -3.01, -10.04], "In40": [4.22, -4.74, -9.15], "O103": [-4.87, -3.67, -9.78], "O78": [4.61, 4.74, -10.57]}}, "higher_forms_without_the_electronic_search": {"HSE06": [{"eV_higher": 0.11, "net_spin_moment_mu_B": 0, "new_bonds_angstrom": {"Ga6–O258": 2.2, "In26–O87": 2.46, "In27–O252": 2.22, "Zn44–O104": 2.19, "O69–Al148": 1.79, "O82–Al176": 1.92, "O94–Al152": 1.83, "O105–Al153": 1.91, "O139–Al141": 1.91, "Al146–O213": 2.08, "Al147–O259": 1.72, "Al150–O262": 1.9, "Al157–O230": 1.99, "Al157–O233": 2.05, "Al158–O201": 1.75, "Al163–O254": 2.02, "Al167–O200": 1.87, "Al167–O270": 2.07, "Al174–O233": 2.1, "Al190–O211": 1.92, "Al192–O216": 1.79, "O236–N271": 1.2, "O270–N271": 1.31}, "broken_bonds_angstrom": {"Ga12–O259": 2.73, "In26–O69": 2.5, "In27–O69": 2.6, "In40–O105": 3.19, "Zn44–O264": 2.62, "O82–Al149": 2.63, "O94–Al148": 3.27, "O98–Al192": 2.61, "O139–Al142": 3.19, "Al141–O233": 3.75, "Al145–O211": 2.94, "Al147–O233": 3.05, "Al148–O214": 2.49, "Al150–O236": 3.63, "Al151–O236": 3.61, "Al152–O201": 3.04, "Al157–O270": 3.92, "Al159–O219": 3.65, "Al168–O250": 2.92, "Al174–O270": 3.26, "Al184–O200": 2.4, "Al188–O229": 2.77, "Al192–O260": 2.82}}], "r²SCAN": [{"eV_higher": 0.04, "net_spin_moment_mu_B": 0, "new_bonds_angstrom": {"Ga6–O258": 2.14, "In26–O87": 2.44, "In27–O252": 2.22, "Zn44–O104": 2.17, "O69–Al148": 1.79, "O82–Al176": 1.92, "O94–Al152": 1.84, "O105–Al153": 1.92, "O139–Al141": 1.92, "Al146–O213": 2.08, "Al147–O259": 1.73, "Al150–O262": 1.91, "Al157–O230": 1.99, "Al157–O233": 2.07, "Al158–O201": 1.75, "Al163–O254": 2.03, "Al167–O200": 1.89, "Al167–O270": 2.03, "Al174–O233": 2.08, "Al190–O211": 1.93, "Al192–O216": 1.8, "O236–N271": 1.21, "O270–N271": 1.36}, "broken_bonds_angstrom": {"Ga12–O259": 2.78, "In26–O69": 2.53, "In27–O69": 2.59, "In40–O105": 3.17, "Zn44–O264": 2.66, "O82–Al149": 2.63, "O94–Al148": 3.25, "O98–Al192": 2.63, "O139–Al142": 3.18, "Al141–O233": 3.74, "Al145–O211": 2.94, "Al147–O233": 3.05, "Al148–O214": 2.46, "Al150–O236": 3.63, "Al151–O236": 3.61, "Al152–O201": 3.04, "Al157–O270": 3.91, "Al159–O219": 3.63, "Al168–O250": 2.94, "Al174–O270": 3.23, "Al184–O200": 2.4, "Al188–O229": 2.77, "Al192–O260": 2.82}}]}}, {"charge": "+4", "formation_energy_eV": {"HSE06": -2.28, "HISS": -4.15, "r²SCAN": 1.47}, "in_HSE06": {"net_spin_moment_mu_B": 1, "atoms": [{"atom": "N271", "bonds_angstrom": {"O236": 1.275, "O270": 1.417, "Al174": 2.09}, "bond_angles_degrees": [110.6, 117.6, 130.5], "iao_charge": 0.15}, {"atom": "O236", "bonds_angstrom": {"N271": 1.275, "Al158": 1.799}, "bond_angles_degrees": [115.0], "iao_charge": -0.39, "iao_charge_in_the_clean_stack": -0.92}, {"atom": "Ga12", "bonds_angstrom": {"O74": 1.837, "O83": 1.88, "O268": 1.901, "O119": 1.909}, "bond_angles_degrees": [86.1, 93.3, 95.3, 109.0, 136.4, 145.0], "iao_charge": 1.15, "iao_charge_in_the_clean_stack": 1.11}, {"atom": "O259", "bonds_angstrom": {"Al147": 1.732, "Al168": 1.783, "Al180": 1.99}, "bond_angles_degrees": [92.3, 104.6, 140.2], "iao_charge": -0.9, "iao_charge_in_the_clean_stack": -0.88}, {"atom": "In27", "bonds_angstrom": {"O257": 2.057, "O118": 2.11, "O116": 2.155, "O252": 2.213, "O198": 2.367}, "iao_charge": 1.28, "iao_charge_in_the_clean_stack": 1.25}, {"atom": "O69", "bonds_angstrom": {"Al170": 1.749, "Al148": 1.797, "In26": 2.464}, "bond_angles_degrees": [84.5, 107.9, 143.7], "iao_charge": -0.88, "iao_charge_in_the_clean_stack": -0.86}, {"atom": "In40", "bonds_angstrom": {"O90": 2.074, "O130": 2.079, "O78": 2.119, "O246": 2.124, "O103": 2.281}, "iao_charge": 1.29, "iao_charge_in_the_clean_stack": 1.29}, {"atom": "O105", "bonds_angstrom": {"Al149": 1.738, "Al169": 1.756, "Al153": 1.923}, "bond_angles_degrees": [100.0, 111.8, 127.8], "iao_charge": -0.9, "iao_charge_in_the_clean_stack": -0.9}], "new_bonds_angstrom": {"Ga6–O258": 2.26, "In26–O87": 2.5, "In27–O252": 2.21, "Zn44–O104": 2.25, "O69–Al148": 1.8, "O82–Al176": 1.93, "O94–Al152": 1.85, "O105–Al153": 1.92, "O139–Al141": 1.92, "Al146–O213": 2.04, "Al147–O259": 1.73, "Al150–O262": 1.95, "Al157–O230": 1.99, "Al157–O233": 2.03, "Al158–O201": 1.77, "Al163–O254": 2.04, "Al167–O200": 1.95, "Al167–O270": 1.91, "Al174–O233": 2.02, "Al174–N271": 2.09, "Al190–O211": 1.95, "Al192–O216": 1.79, "O236–N271": 1.27, "O270–N271": 1.42}, "broken_bonds_angstrom": {"Ga12–O259": 2.72, "In27–O69": 2.59, "In40–O105": 3.17, "Zn44–O264": 2.54, "O82–Al149": 2.61, "O94–Al148": 3.23, "O98–Al192": 2.69, "O139–Al142": 3.17, "Al141–O233": 3.72, "Al145–O211": 2.95, "Al147–O233": 3.0, "Al148–O214": 2.42, "Al150–O236": 3.5, "Al151–O236": 3.44, "Al152–O201": 3.01, "Al157–O270": 3.83, "Al159–O219": 3.63, "Al168–O250": 2.9, "Al174–O270": 3.02, "Al184–O200": 2.41, "Al188–O229": 2.78, "Al192–O260": 2.79}, "largest_move_of_a_host_atom_angstrom": {"within 5 Å": 1.9, "beyond": 1.17}, "hirshfeld_spins": {"N271": 0.57, "O236": 0.26}, "hyperfine_couplings_MHz": [{"atom": "N271", "isotope": "N-14", "isotropic": 47.7, "principal_values": [5.8, 7.6, 129.6]}, {"atom": "O236", "isotope": "O-17", "isotropic": -27.8, "principal_values": [-123.6, 18.5, 21.8]}, {"atom": "O270", "isotope": "O-17", "isotropic": -7.3, "principal_values": [-28.2, 1.7, 4.7]}, {"atom": "O233", "isotope": "O-17", "isotropic": -7.2, "principal_values": [-14.3, -3.8, -3.6]}], "localised_orbitals": [{"eV": 0.13, "spin": "up", "filling": 1.0, "share_on_the_near_atoms": 0.94, "largest_shares": {"N271": 0.46, "O236": 0.29, "O270": 0.08}}, {"eV": 4.04, "spin": "down", "filling": 0.0, "share_on_the_near_atoms": 0.91, "largest_shares": {"N271": 0.52, "O236": 0.23}}], "included_correction_for_periodic_images_eV": 1.85, "near_atoms_angstrom": {"O270": [-0.23, -0.38, -0.71], "N271": [-0.29, -1.64, -0.06], "Al158": [0.53, 0.02, 1.78], "Al167": [1.58, 0.15, -1.03], "O236": [-0.26, -1.5, 1.21], "O201": [1.91, 0.29, 0.7], "Al150": [-1.83, -0.06, -1.58], "O249": [-0.92, 1.12, 2.13], "O220": [1.2, 1.75, -1.61], "O199": [-1.42, 1.65, -1.97], "O219": [-3.01, 0.61, -0.42], "O213": [1.99, -1.17, -2.18], "Al159": [-1.04, 2.87, 1.63], "O267": [1.37, -0.68, 3.14], "Al183": [0.03, 2.15, -2.82], "Al174": [-0.8, -3.3, -1.22], "O196": [0.91, -3.44, -1.34], "Al152": [2.97, 0.08, 3.51], "Al147": [-4.21, -0.68, -3.43], "Al148": [4.49, -2.66, 4.33], "Al168": [4.68, 0.28, -4.98], "O259": [-4.88, -0.78, -5.03], "Al169": [3.54, -3.19, -5.47], "O118": [-3.85, 4.49, 4.21], "Al170": [3.24, 5.24, 3.87], "Al180": [-4.4, -2.7, -5.21], "O252": [3.88, 3.98, 4.99], "O69": [4.13, -4.41, 4.54], "O119": [3.34, -2.14, -6.95], "O83": [4.38, 0.46, -6.7], "In26": [2.98, -3.69, 6.59], "Al149": [3.1, 4.86, -6.44], "O105": [4.08, -4.79, -5.97], "Al153": [5.25, -5.22, -4.51], "O257": [-4.06, -4.55, 6.4], "O116": [-4.67, 3.2, 6.84], "O268": [-4.93, -2.61, -6.93], "Ga12": [4.92, -1.18, -7.44], "In27": [-5.26, 4.93, 5.71], "O198": [4.11, -5.36, 7.27], "O130": [2.82, 5.09, -8.15], "O74": [-4.87, -0.86, -8.79], "O246": [-5.36, 5.11, -8.06], "O90": [3.49, -3.01, -10.03], "In40": [4.22, -4.73, -9.14], "O103": [-4.87, -3.66, -9.77], "O78": [4.61, 4.75, -10.56]}}, "higher_forms_without_the_electronic_search": {"r²SCAN": [{"eV_higher": 1.19, "net_spin_moment_mu_B": 1, "new_bonds_angstrom": {"Ga6–O258": 2.19, "Zn44–O104": 2.18, "O82–Al176": 1.95, "O105–Al153": 1.94, "O139–Al141": 1.92, "Al146–O213": 2.07, "Al147–O259": 1.84, "Al150–O262": 1.99, "Al157–O230": 2.17, "Al158–O201": 1.79, "Al163–O254": 2.08, "Al167–O200": 1.91, "Al167–O270": 1.96, "Al174–N271": 2.06, "Al190–O211": 1.79, "Al192–O216": 1.8, "O236–N271": 1.3, "O270–N271": 1.41}, "broken_bonds_angstrom": {"Ga12–O259": 3.07, "In40–O105": 3.05, "Zn44–O264": 2.59, "O82–Al149": 2.59, "O98–Al192": 2.85, "O139–Al142": 3.0, "Al141–O233": 2.64, "Al145–O211": 2.78, "Al150–O236": 3.24, "Al151–O236": 3.05, "Al157–O270": 3.65, "Al159–O219": 3.08, "Al168–O250": 2.65, "Al174–O270": 3.14, "Al184–O200": 2.68, "Al188–O229": 2.66, "Al190–O201": 2.76, "Al192–O260": 2.68}}, {"eV_higher": 1.36, "net_spin_moment_mu_B": 1, "new_bonds_angstrom": {"Ga6–O258": 2.18, "Zn44–O104": 2.19, "O82–Al176": 1.93, "O105–Al153": 1.93, "O139–Al141": 1.9, "Al146–O213": 1.92, "Al147–O259": 1.83, "Al150–O262": 1.96, "Al157–O230": 2.15, "Al158–O201": 1.77, "Al163–O254": 2.04, "Al167–O200": 1.87, "Al167–O207": 1.99, "Al167–N271": 2.0, "Al190–O211": 1.79, "Al192–O216": 1.81, "O236–N271": 1.32, "O270–N271": 1.37}, "broken_bonds_angstrom": {"Ga12–O259": 3.01, "In40–O105": 3.08, "Zn44–O264": 2.65, "O82–Al149": 2.61, "O98–Al192": 2.75, "O139–Al142": 3.3, "Al141–O233": 2.31, "Al145–O211": 2.66, "Al150–O236": 2.99, "Al151–O236": 3.25, "Al157–O270": 2.78, "Al159–O219": 2.96, "Al162–O207": 3.18, "Al184–O200": 2.69, "Al188–O229": 2.68, "Al190–O201": 2.88, "Al192–O260": 2.72}}]}}, {"charge": "+3", "formation_energy_eV": {"HSE06": 0.02, "HISS": -1.37, "r²SCAN": 3.04}, "in_HSE06": {"net_spin_moment_mu_B": 0, "atoms": [{"atom": "N271", "bonds_angstrom": {"O236": 1.423, "O270": 1.432, "Al150": 1.873, "Al167": 2.084}, "bond_angles_degrees": [86.6, 100.8, 103.5, 112.0, 123.2, 125.9], "iao_charge": -0.15}, {"atom": "Ga12", "bonds_angstrom": {"O74": 1.84, "O83": 1.85, "O268": 1.886, "O119": 1.907}, "bond_angles_degrees": [86.5, 93.6, 98.3, 111.0, 129.6, 141.6], "iao_charge": 1.13, "iao_charge_in_the_clean_stack": 1.11}, {"atom": "O259", "bonds_angstrom": {"Al168": 1.766, "Al147": 1.844, "Al180": 1.887}, "bond_angles_degrees": [94.1, 106.0, 137.4], "iao_charge": -0.9, "iao_charge_in_the_clean_stack": -0.88}, {"atom": "In40", "bonds_angstrom": {"O130": 2.073, "O90": 2.076, "O78": 2.111, "O246": 2.125, "O103": 2.277}, "iao_charge": 1.29, "iao_charge_in_the_clean_stack": 1.29}, {"atom": "O105", "bonds_angstrom": {"Al149": 1.742, "Al169": 1.743, "Al153": 1.933}, "bond_angles_degrees": [96.7, 113.0, 127.8], "iao_charge": -0.9, "iao_charge_in_the_clean_stack": -0.9}, {"atom": "O82", "bonds_angstrom": {"Al172": 1.857, "Al171": 1.891, "Al176": 1.942, "Al153": 2.062}, "bond_angles_degrees": [91.9, 92.7, 96.2, 100.0, 102.7, 161.0], "iao_charge": -0.87, "iao_charge_in_the_clean_stack": -0.87}, {"atom": "Al149", "bonds_angstrom": {"O105": 1.742, "O130": 1.744, "O204": 1.762, "O134": 1.778}, "bond_angles_degrees": [104.2, 107.1, 108.0, 108.8, 111.7, 117.0], "iao_charge": 1.32, "iao_charge_in_the_clean_stack": 1.29}, {"atom": "O98", "bonds_angstrom": {"Al157": 1.818, "Al174": 1.851, "Al154": 1.953}, "bond_angles_degrees": [90.7, 101.2, 164.3], "iao_charge": -0.89, "iao_charge_in_the_clean_stack": -0.89}], "new_bonds_angstrom": {"O82–Al176": 1.94, "O105–Al153": 1.93, "O139–Al141": 1.94, "Al146–O213": 2.05, "Al147–O259": 1.84, "Al150–O262": 1.99, "Al150–N271": 1.87, "Al158–O201": 1.79, "Al163–O254": 2.1, "Al167–O200": 1.93, "Al167–N271": 2.08, "Al190–O211": 1.78, "Al192–O216": 1.86, "O236–N271": 1.42, "O270–N271": 1.43}, "broken_bonds_angstrom": {"Ga12–O259": 2.95, "In40–O105": 3.09, "O82–Al149": 2.6, "O98–Al192": 2.5, "O139–Al142": 3.0, "Al145–O211": 2.81, "Al150–O236": 2.56, "Al150–O270": 2.29, "Al151–O236": 2.87, "Al159–O219": 2.82, "Al184–O200": 2.77, "Al188–O229": 2.66, "Al190–O201": 2.8, "Al192–O260": 2.55}, "largest_move_of_a_host_atom_angstrom": {"within 5 Å": 1.16, "beyond": 1.01}, "localised_orbitals": [{"eV": 0.03, "spin": "both", "filling": 1.0, "share_on_the_near_atoms": 0.94, "largest_shares": {"N271": 0.31, "O236": 0.27, "O270": 0.18}}], "included_correction_for_periodic_images_eV": 0.73, "near_atoms_angstrom": {"N271": [-0.46, -0.69, -0.92], "O236": [-0.82, -1.1, 0.4], "Al158": [0.01, -0.17, 1.63], "O201": [1.54, 0.32, 0.83], "Al167": [1.48, 0.07, -0.99], "Al150": [-2.02, 0.21, -1.44], "O220": [1.14, 1.69, -1.66], "O270": [-0.91, -1.77, -1.74], "O249": [-1.1, 1.14, 2.21], "O219": [-2.73, 1.13, -0.05], "O199": [-1.51, 1.85, -2.04], "O267": [0.98, -0.89, 2.89], "O213": [2.02, -1.21, -2.22], "Al159": [-1.22, 2.86, 1.58], "Al152": [2.49, 0.19, 2.55], "Al183": [-0.01, 2.19, -2.86], "O196": [0.98, -3.44, -1.1], "Al174": [-0.72, -3.53, -1.28], "Al157": [-1.61, -2.12, -3.57], "O98": [-1.3, -3.82, -3.01], "Al147": [-4.07, -0.83, -2.99], "Al154": [-0.77, 5.31, -2.9], "Al171": [1.81, 4.43, -3.79], "O259": [-4.62, -0.78, -4.75], "Al176": [4.13, 5.08, -2.01], "Al172": [4.3, 3.27, -4.29], "Al168": [4.96, 0.28, -4.78], "Al180": [-4.24, -2.6, -5.07], "O82": [3.62, 4.95, -3.88], "Al169": [3.74, -3.14, -5.55], "O134": [1.58, 4.86, -5.63], "O83": [4.63, 0.5, -6.54], "O204": [4.03, 3.42, -6.09], "O119": [3.5, -2.07, -7.01], "Al153": [5.35, -5.12, -4.52], "O268": [-4.77, -2.47, -6.82], "Al149": [3.16, 4.91, -6.44], "O105": [4.21, -4.75, -6.03], "Ga12": [5.09, -1.08, -7.39], "O74": [-4.69, -0.77, -8.73], "O130": [2.87, 5.11, -8.14], "O246": [-5.27, 5.09, -8.05], "O90": [3.54, -3.07, -10.06], "In40": [4.3, -4.76, -9.12], "O103": [-4.8, -3.64, -9.68], "O78": [4.67, 4.71, -10.52]}}, "higher_forms_without_the_electronic_search": {"HSE06": [{"eV_higher": 0.3, "net_spin_moment_mu_B": 0, "new_bonds_angstrom": {"In27–O252": 2.22, "O69–Al148": 1.8, "O82–Al176": 1.94, "O94–Al152": 1.86, "O98–Al182": 2.04, "O105–Al153": 1.93, "O139–Al141": 1.92, "Al146–O213": 1.99, "Al147–O259": 1.74, "Al150–O262": 1.94, "Al157–O230": 1.99, "Al157–O233": 2.03, "Al158–O201": 1.78, "Al163–O254": 2.08, "Al167–O200": 2.06, "Al167–O270": 1.8, "Al174–O233": 1.96, "Al174–N271": 1.95, "Al190–O211": 1.97, "Al192–O216": 1.8, "O236–N271": 1.39, "O270–N271": 1.48}, "broken_bonds_angstrom": {"Ga12–O259": 2.65, "In27–O69": 2.54, "In40–O105": 3.15, "O79–Al174": 2.76, "O82–Al149": 2.61, "O94–Al148": 3.2, "O98–Al192": 2.73, "O139–Al142": 3.12, "Al141–O233": 3.68, "Al145–O211": 2.94, "Al147–O233": 3.01, "Al148–O214": 2.4, "Al150–O236": 3.29, "Al151–O236": 3.17, "Al152–O201": 2.98, "Al157–O270": 3.69, "Al159–O219": 3.62, "Al168–O250": 2.89, "Al174–O270": 2.84, "Al184–O200": 2.39, "Al188–O229": 2.8, "Al192–O260": 2.74}}], "r²SCAN": [{"eV_higher": 0.16, "net_spin_moment_mu_B": 0, "new_bonds_angstrom": {"In26–O87": 2.48, "In27–O252": 2.22, "O69–Al148": 1.81, "O82–Al176": 1.95, "O94–Al152": 1.87, "O98–Al182": 2.05, "O105–Al153": 1.94, "O139–Al141": 1.93, "Al146–O213": 2.0, "Al147–O259": 1.74, "Al150–O262": 1.94, "Al157–O230": 1.99, "Al157–O233": 2.05, "Al158–O201": 1.79, "Al163–O254": 2.09, "Al167–O200": 2.07, "Al167–O270": 1.79, "Al174–O233": 1.96, "Al174–N271": 1.96, "Al190–O211": 1.97, "Al192–O216": 1.8, "O236–N271": 1.4, "O270–N271": 1.54}, "broken_bonds_angstrom": {"Ga12–O259": 2.72, "In27–O69": 2.53, "In40–O105": 3.11, "Zn44–O264": 2.42, "O79–Al174": 2.76, "O82–Al149": 2.6, "O94–Al148": 3.2, "O98–Al192": 2.74, "O139–Al142": 3.11, "Al141–O233": 3.68, "Al145–O211": 2.95, "Al147–O233": 3.02, "Al148–O214": 2.39, "Al150–O236": 3.34, "Al151–O236": 3.18, "Al152–O201": 2.98, "Al157–O270": 3.72, "Al159–O219": 3.61, "Al168–O250": 2.92, "Al174–O270": 2.87, "Al184–O200": 2.39, "Al188–O229": 2.81, "Al192–O260": 2.76}}, {"eV_higher": 0.53, "net_spin_moment_mu_B": 2, "new_bonds_angstrom": {"O82–Al176": 1.96, "O105–Al153": 1.95, "O139–Al141": 1.93, "Al147–O259": 1.85, "Al150–O262": 2.0, "Al150–N271": 2.15, "Al157–O230": 2.14, "Al158–O201": 1.79, "Al163–O254": 2.08, "Al167–O200": 1.86, "Al167–N271": 2.06, "Al190–O211": 1.79, "Al192–O216": 1.88, "O236–N271": 1.27}, "broken_bonds_angstrom": {"Ga12–O259": 2.83, "In40–O105": 3.06, "O82–Al149": 2.6, "O98–Al192": 2.36, "O139–Al142": 3.09, "Al145–O211": 2.74, "Al150–O236": 2.88, "Al151–O236": 3.19, "Al159–O219": 2.95, "Al184–O200": 2.71, "Al188–O229": 2.74, "Al190–O201": 2.78, "Al192–O260": 2.52}}, {"eV_higher": 0.62, "net_spin_moment_mu_B": 0, "new_bonds_angstrom": {"Zn44–O104": 2.19, "O82–Al176": 1.97, "O105–Al153": 1.95, "O139–Al141": 1.93, "Al146–O213": 2.04, "Al147–O259": 1.85, "Al150–O262": 2.04, "Al150–N271": 2.03, "Al157–O230": 2.19, "Al158–O201": 1.81, "Al163–O254": 2.12, "Al167–O200": 1.9, "Al167–O270": 1.84, "Al174–N271": 1.99, "Al190–O211": 1.8, "Al192–O216": 1.81, "O236–N271": 1.4, "O270–N271": 1.49}, "broken_bonds_angstrom": {"Ga12–O259": 3.06, "In40–O105": 3.01, "Zn44–O264": 2.66, "O82–Al149": 2.55, "O98–Al192": 2.85, "O139–Al142": 2.94, "Al145–O211": 2.7, "Al150–O236": 3.0, "Al151–O236": 2.98, "Al157–O270": 3.59, "Al159–O219": 2.83, "Al174–O270": 3.07, "Al184–O200": 2.71, "Al188–O229": 2.67, "Al190–O201": 2.8, "Al192–O260": 2.67}}, {"eV_higher": 0.81, "net_spin_moment_mu_B": 0, "new_bonds_angstrom": {"O82–Al176": 1.95, "O105–Al153": 1.94, "O139–Al141": 1.93, "Al146–O213": 2.0, "Al147–O259": 1.89, "Al157–O230": 2.27, "Al158–O201": 1.81, "Al163–O254": 2.07, "Al167–O200": 1.88, "Al167–N271": 1.91, "Al190–O211": 1.79, "Al192–O216": 1.84, "O236–N271": 1.49, "O270–N271": 1.45}, "broken_bonds_angstrom": {"Ga12–O259": 2.98, "In40–O105": 3.04, "O82–Al149": 2.57, "O98–Al192": 2.62, "O139–Al142": 3.02, "Al141–O233": 2.37, "Al145–O211": 2.81, "Al151–O236": 3.22, "Al157–O270": 2.52, "Al159–O219": 2.9, "Al168–O250": 2.54, "Al184–O200": 2.74, "Al188–O229": 2.64, "Al190–O201": 2.65, "Al192–O260": 2.48}}, {"eV_higher": 0.87, "net_spin_moment_mu_B": 0, "new_bonds_angstrom": {"O82–Al176": 1.98, "O105–Al153": 1.97, "O139–Al141": 1.92, "Al146–O213": 2.01, "Al147–O259": 1.9, "Al157–O230": 2.29, "Al158–O201": 1.82, "Al163–O254": 2.15, "Al167–O200": 1.93, "Al167–O270": 1.85, "Al174–N271": 2.01, "Al190–O211": 1.79, "Al192–O216": 1.84, "O236–N271": 1.48, "O270–N271": 1.49}, "broken_bonds_angstrom": {"Ga12–O259": 3.02, "In40–O105": 2.97, "O82–Al149": 2.54, "O98–Al192": 2.82, "O139–Al142": 2.88, "Al141–O233": 2.76, "Al145–O211": 2.77, "Al151–O236": 2.63, "Al157–O270": 3.33, "Al159–O219": 2.94, "Al168–O250": 2.65, "Al174–O270": 2.88, "Al184–O200": 2.68, "Al188–O229": 2.56, "Al190–O201": 2.75, "Al192–O260": 2.35}}, {"eV_higher": 1.03, "net_spin_moment_mu_B": 2, "new_bonds_angstrom": {"Zn46–O77": 2.27, "O73–Al181": 2.06, "O82–Al176": 1.94, "O86–Al185": 1.95, "O105–Al153": 1.94, "O114–Al158": 1.95, "O139–Al141": 1.96, "Al150–N271": 1.98, "Al158–O208": 1.92, "Al163–O254": 2.01, "Al167–O200": 2.03, "Al167–N271": 2.09, "Al187–O249": 2.05, "O236–N271": 1.25}, "broken_bonds_angstrom": {"In40–O105": 2.99, "O82–Al149": 2.56, "O139–Al142": 2.93, "Al150–O236": 2.64, "Al151–O236": 3.42, "Al184–O200": 2.62, "Al188–O229": 2.5}}, {"eV_higher": 1.42, "net_spin_moment_mu_B": 0, "new_bonds_angstrom": {"Zn46–O77": 2.24, "O73–Al181": 2.01, "O82–Al176": 1.93, "O86–Al185": 1.94, "O105–Al153": 1.93, "O114–Al158": 1.83, "O139–Al141": 1.96, "Al146–O213": 2.1, "Al150–N271": 1.89, "Al158–O208": 1.89, "Al163–O254": 2.01, "Al167–O200": 2.02, "Al167–N271": 1.97, "Al187–O249": 2.05, "O236–N271": 1.23}, "broken_bonds_angstrom": {"In40–O105": 2.98, "O82–Al149": 2.54, "O139–Al142": 2.96, "Al150–O236": 2.67, "Al151–O236": 3.54, "Al158–O236": 2.7, "Al168–O250": 2.54, "Al184–O200": 2.65}}]}}, {"charge": "+2", "formation_energy_eV": {"HSE06": 1.59, "HISS": 0.75, "r²SCAN": 3.61}, "in_HSE06": {"net_spin_moment_mu_B": 1, "atoms": [{"atom": "N271", "bonds_angstrom": {"O236": 1.361, "Al150": 1.895, "Al167": 1.911}, "bond_angles_degrees": [103.8, 119.4, 136.7], "iao_charge": -0.34}, {"atom": "Ga12", "bonds_angstrom": {"O74": 1.849, "O83": 1.85, "O268": 1.886, "O119": 1.917}, "bond_angles_degrees": [85.9, 93.6, 97.3, 110.3, 134.9, 141.2], "iao_charge": 1.13, "iao_charge_in_the_clean_stack": 1.11}, {"atom": "O259", "bonds_angstrom": {"Al168": 1.773, "Al147": 1.87, "Al180": 1.882}, "bond_angles_degrees": [94.6, 101.0, 140.3], "iao_charge": -0.91, "iao_charge_in_the_clean_stack": -0.88}, {"atom": "In40", "bonds_angstrom": {"O130": 2.07, "O90": 2.078, "O246": 2.121, "O78": 2.121, "O103": 2.283}, "iao_charge": 1.29, "iao_charge_in_the_clean_stack": 1.29}, {"atom": "O105", "bonds_angstrom": {"Al149": 1.741, "Al169": 1.75, "Al153": 1.959}, "bond_angles_degrees": [96.7, 112.1, 127.2], "iao_charge": -0.9, "iao_charge_in_the_clean_stack": -0.9}, {"atom": "O82", "bonds_angstrom": {"Al172": 1.857, "Al171": 1.887, "Al176": 1.954, "Al153": 2.048}, "bond_angles_degrees": [91.2, 92.7, 96.1, 101.0, 101.5, 162.4], "iao_charge": -0.87, "iao_charge_in_the_clean_stack": -0.87}, {"atom": "Al149", "bonds_angstrom": {"O105": 1.741, "O130": 1.748, "O204": 1.758, "O134": 1.772}, "bond_angles_degrees": [103.3, 107.3, 107.8, 109.3, 110.8, 118.2], "iao_charge": 1.32, "iao_charge_in_the_clean_stack": 1.29}, {"atom": "O139", "bonds_angstrom": {"Al166": 1.783, "Al151": 1.813, "Al141": 1.933}, "bond_angles_degrees": [97.4, 126.8, 135.7], "iao_charge": -0.89, "iao_charge_in_the_clean_stack": -0.88}], "new_bonds_angstrom": {"O82–Al176": 1.95, "O105–Al153": 1.96, "O139–Al141": 1.93, "Al146–O213": 2.16, "Al147–O259": 1.87, "Al150–O262": 2.05, "Al150–N271": 1.9, "Al151–O270": 2.0, "Al157–O230": 2.12, "Al158–O201": 1.8, "Al163–O254": 2.08, "Al167–O200": 1.88, "Al167–N271": 1.91, "Al190–O211": 1.79, "Al192–O216": 1.95, "O236–N271": 1.36}, "broken_bonds_angstrom": {"Ga12–O259": 2.8, "In40–O105": 3.06, "O82–Al149": 2.57, "O139–Al142": 3.13, "Al145–O211": 2.76, "Al150–O236": 2.58, "Al151–O236": 3.03, "Al159–O219": 2.83, "Al184–O200": 2.76, "Al188–O229": 2.74, "Al190–O201": 2.7, "Al192–O260": 2.47}, "largest_move_of_a_host_atom_angstrom": {"within 5 Å": 1.29, "beyond": 0.95}, "hirshfeld_spins": {"N271": 0.61, "O236": 0.24}, "hyperfine_couplings_MHz": [{"atom": "O236", "isotope": "O-17", "isotropic": -26.3, "principal_values": [-112.8, 15.1, 18.8]}, {"atom": "N271", "isotope": "N-14", "isotropic": 29.2, "principal_values": [-8.8, -7.6, 104.0]}, {"atom": "Al150", "isotope": "Al-27", "isotropic": -31.0, "principal_values": [-32.3, -31.7, -29.0]}, {"atom": "Al167", "isotope": "Al-27", "isotropic": -22.8, "principal_values": [-23.8, -23.3, -21.1]}], "localised_orbitals": [{"eV": -0.12, "spin": "up", "filling": 1.0, "share_on_the_near_atoms": 0.87, "largest_shares": {"N271": 0.37, "O236": 0.25, "O270": 0.07}}, {"eV": 0.18, "spin": "up", "filling": 1.0, "share_on_the_near_atoms": 0.95, "largest_shares": {"N271": 0.48, "O236": 0.31}}, {"eV": 0.21, "spin": "down", "filling": 1.0, "share_on_the_near_atoms": 0.92, "largest_shares": {"N271": 0.38, "O236": 0.3}}, {"eV": 3.97, "spin": "down", "filling": 0.0, "share_on_the_near_atoms": 0.97, "largest_shares": {"N271": 0.58, "O236": 0.22}}], "included_correction_for_periodic_images_eV": 0.31, "near_atoms_angstrom": {"N271": [-0.29, -0.31, -0.56], "O236": [-0.6, -1.11, 0.5], "Al158": [0.15, -0.12, 1.74], "Al167": [1.53, 0.22, -0.83], "O201": [1.71, 0.4, 1.0], "Al150": [-1.95, -0.06, -1.44], "O220": [1.18, 1.79, -1.6], "O249": [-1.02, 1.14, 2.26], "O219": [-2.65, 1.0, -0.01], "O199": [-1.5, 1.67, -2.07], "O213": [1.94, -1.11, -2.1], "O270": [-1.73, -1.99, -1.69], "O267": [1.07, -0.87, 3.01], "Al159": [-1.18, 2.83, 1.56], "Al183": [-0.01, 2.12, -2.82], "O196": [0.83, -3.37, -1.23], "Al152": [2.6, 0.21, 2.63], "Al151": [-3.19, -2.4, -0.38], "O139": [-3.64, -1.58, 1.18], "Al141": [-4.23, 0.1, 0.42], "Al166": [-3.69, -2.05, 2.89], "Al147": [-4.16, -0.77, -3.03], "Al171": [1.78, 4.41, -3.8], "Al168": [4.86, 0.3, -4.72], "O259": [-4.74, -0.78, -4.81], "Al176": [4.04, 5.14, -2.01], "Al172": [4.29, 3.31, -4.3], "Al180": [-4.33, -2.59, -5.08], "O82": [3.58, 4.97, -3.9], "Al169": [3.61, -3.13, -5.5], "O134": [1.52, 4.82, -5.65], "O83": [4.53, 0.51, -6.5], "O119": [3.43, -2.05, -6.97], "O204": [4.02, 3.46, -6.11], "Al153": [5.3, -5.1, -4.51], "Al149": [3.11, 4.93, -6.43], "O105": [4.13, -4.71, -6.03], "O268": [-4.83, -2.51, -6.84], "Ga12": [5.04, -1.07, -7.31], "O74": [-4.73, -0.73, -8.66], "O130": [2.83, 5.13, -8.14], "O246": [-5.26, 5.13, -8.03], "O90": [3.54, -3.07, -10.06], "In40": [4.29, -4.74, -9.08], "O103": [-4.81, -3.62, -9.67], "O78": [4.66, 4.72, -10.49]}}, "higher_forms_without_the_electronic_search": {"r²SCAN": [{"eV_higher": 0.4, "net_spin_moment_mu_B": 1, "new_bonds_angstrom": {"O82–Al176": 1.97, "O105–Al153": 1.97, "O139–Al141": 1.95, "Al147–O259": 1.86, "Al150–O262": 1.99, "Al150–N271": 1.94, "Al151–O270": 2.09, "Al157–O230": 2.1, "Al158–O201": 1.79, "Al163–O254": 2.1, "Al167–O200": 1.89, "Al167–N271": 1.95, "Al174–O236": 1.93, "Al190–O211": 1.79, "Al192–O216": 1.98, "O236–N271": 1.43}, "broken_bonds_angstrom": {"Ga12–O259": 2.82, "In40–O105": 2.98, "O79–Al174": 2.69, "O82–Al149": 2.54, "O98–Al174": 3.13, "O139–Al142": 3.03, "Al145–O211": 2.75, "Al150–O236": 2.76, "Al151–O236": 3.15, "Al159–O219": 2.86, "Al184–O200": 2.66, "Al188–O229": 2.72, "Al190–O201": 2.68, "Al192–O260": 2.59}}, {"eV_higher": 0.48, "net_spin_moment_mu_B": 1, "new_bonds_angstrom": {"O82–Al176": 1.96, "O105–Al153": 1.97, "O139–Al141": 1.94, "Al147–O259": 1.88, "Al150–O262": 2.16, "Al151–O270": 2.09, "Al157–O230": 2.14, "Al158–O201": 1.81, "Al158–N271": 1.85, "Al163–O254": 2.12, "Al167–O200": 1.9, "Al167–O236": 1.86, "Al190–O211": 1.79, "Al192–O216": 1.97, "O236–N271": 1.42}, "broken_bonds_angstrom": {"Ga12–O259": 2.84, "In40–O105": 3.01, "O82–Al149": 2.57, "O139–Al142": 3.07, "Al145–O211": 2.74, "Al151–O236": 3.6, "Al158–O236": 2.4, "Al159–O219": 2.77, "Al184–O200": 2.75, "Al188–O229": 2.72, "Al190–O201": 2.75, "Al192–O260": 2.44}}, {"eV_higher": 0.75, "net_spin_moment_mu_B": 1, "new_bonds_angstrom": {"O82–Al176": 1.96, "O86–Al185": 2.05, "O105–Al153": 1.94, "O139–Al141": 1.91, "Al150–N271": 1.84, "Al157–O230": 2.26, "Al158–O208": 1.92, "Al163–O254": 2.02, "Al167–N271": 1.86, "Al170–O222": 2.16, "Al187–O249": 2.18, "Al192–O216": 1.96, "O236–N271": 1.37}, "broken_bonds_angstrom": {"In40–O105": 3.01, "O82–Al149": 2.57, "O139–Al142": 3.03, "Al150–O236": 2.46, "Al151–O236": 2.97, "Al165–O222": 2.55, "Al188–O229": 2.58, "Al192–O260": 2.42}}, {"eV_higher": 0.86, "net_spin_moment_mu_B": 1, "new_bonds_angstrom": {"O82–Al176": 2.09, "O86–Al185": 2.02, "O139–Al141": 1.91, "Al150–N271": 1.84, "Al158–O208": 1.92, "Al167–N271": 1.86, "Al192–O216": 2.06, "O236–N271": 1.37}, "broken_bonds_angstrom": {"O82–Al149": 2.64, "O139–Al142": 3.01, "Al150–O236": 2.44, "Al151–O236": 2.91}}]}}, {"charge": "+1", "formation_energy_eV": {"HSE06": 3.64, "HISS": 3.42, "r²SCAN": 4.69}, "in_HSE06": {"net_spin_moment_mu_B": 0, "atoms": [{"atom": "N271", "bonds_angstrom": {"O236": 1.548, "Al167": 1.895, "Al150": 1.898, "Al158": 1.93}, "bond_angles_degrees": [60.4, 92.2, 107.4, 112.8, 130.5, 133.5], "iao_charge": -0.67}, {"atom": "Ga12", "bonds_angstrom": {"O83": 1.848, "O74": 1.851, "O268": 1.882, "O119": 1.915}, "bond_angles_degrees": [86.1, 93.6, 97.2, 110.1, 135.4, 141.0], "iao_charge": 1.13, "iao_charge_in_the_clean_stack": 1.11}, {"atom": "O259", "bonds_angstrom": {"Al168": 1.768, "Al180": 1.877, "Al147": 1.891}, "bond_angles_degrees": [94.4, 101.2, 140.4], "iao_charge": -0.91, "iao_charge_in_the_clean_stack": -0.88}, {"atom": "In40", "bonds_angstrom": {"O130": 2.069, "O90": 2.087, "O246": 2.12, "O78": 2.131, "O103": 2.293}, "iao_charge": 1.29, "iao_charge_in_the_clean_stack": 1.29}, {"atom": "O105", "bonds_angstrom": {"Al149": 1.746, "Al169": 1.753, "Al153": 1.967}, "bond_angles_degrees": [96.3, 111.0, 125.8], "iao_charge": -0.9, "iao_charge_in_the_clean_stack": -0.9}, {"atom": "O79", "bonds_angstrom": {"Al154": 1.762, "Al161": 1.862, "Al156": 1.963}, "bond_angles_degrees": [93.8, 131.2, 133.7], "iao_charge": -0.89, "iao_charge_in_the_clean_stack": -0.87}, {"atom": "Al174", "bonds_angstrom": {"O196": 1.68, "O270": 1.753, "O217": 1.764, "O236": 1.789}, "bond_angles_degrees": [89.9, 93.8, 103.0, 109.9, 120.4, 132.4], "iao_charge": 1.39, "iao_charge_in_the_clean_stack": 1.33}, {"atom": "O82", "bonds_angstrom": {"Al172": 1.853, "Al171": 1.908, "Al176": 1.965, "Al153": 2.079}, "bond_angles_degrees": [91.0, 92.1, 96.8, 99.4, 100.2, 164.1], "iao_charge": -0.87, "iao_charge_in_the_clean_stack": -0.87}], "new_bonds_angstrom": {"O82–Al176": 1.97, "O105–Al153": 1.97, "O139–Al141": 1.97, "Al146–O213": 2.16, "Al147–O259": 1.89, "Al150–O262": 2.18, "Al150–N271": 1.9, "Al151–O270": 2.07, "Al157–O230": 2.12, "Al158–O201": 1.86, "Al158–N271": 1.93, "Al163–O254": 2.08, "Al167–O200": 1.92, "Al167–N271": 1.89, "Al174–O236": 1.79, "Al190–O211": 1.81, "Al192–O216": 2.01, "O236–N271": 1.55}, "broken_bonds_angstrom": {"Ga12–O259": 2.8, "In40–O105": 2.99, "O79–Al174": 2.77, "O82–Al149": 2.5, "O98–Al174": 3.15, "O139–Al142": 3.07, "Al145–O211": 2.82, "Al150–O236": 2.78, "Al151–O236": 3.15, "Al159–O219": 2.81, "Al184–O200": 2.66, "Al188–O229": 2.69, "Al190–O201": 2.4, "Al192–O260": 2.54}, "largest_move_of_a_host_atom_angstrom": {"within 5 Å": 1.48, "beyond": 0.93}, "localised_orbitals": [{"eV": 0.41, "spin": "both", "filling": 1.0, "share_on_the_near_atoms": 0.94, "largest_shares": {"N271": 0.51, "O236": 0.19}}], "included_correction_for_periodic_images_eV": 0.11, "near_atoms_angstrom": {"N271": [-0.27, -0.18, -0.36], "Al158": [0.18, -0.08, 1.51], "O236": [-0.38, -1.45, 0.52], "Al167": [1.5, 0.2, -0.89], "O201": [1.89, 0.37, 0.92], "Al150": [-1.91, -0.02, -1.31], "O220": [1.15, 1.79, -1.62], "O249": [-1.02, 1.12, 2.21], "O219": [-2.75, 1.04, 0.01], "Al174": [-0.62, -2.83, -0.6], "O199": [-1.51, 1.67, -2.01], "O270": [-1.69, -1.93, -1.65], "O213": [1.97, -1.15, -2.1], "O267": [1.06, -0.83, 2.9], "Al159": [-1.19, 2.81, 1.53], "Al183": [-0.05, 2.17, -2.82], "O196": [0.87, -3.37, -1.16], "Al152": [2.6, 0.2, 2.62], "O217": [-2.0, -3.67, 0.1], "Al147": [-4.13, -0.76, -3.02], "Al156": [1.31, -5.16, -1.25], "O79": [-0.61, 5.44, -1.07], "Al161": [-1.81, -5.45, 0.35], "Al154": [-0.86, 5.29, -2.8], "Al171": [1.71, 4.43, -3.79], "Al168": [4.86, 0.29, -4.71], "O259": [-4.73, -0.77, -4.81], "Al176": [4.01, 5.13, -2.03], "Al172": [4.24, 3.31, -4.29], "Al180": [-4.3, -2.58, -5.09], "O82": [3.53, 4.99, -3.93], "Al169": [3.61, -3.13, -5.5], "O83": [4.53, 0.51, -6.5], "O119": [3.43, -2.05, -6.97], "Al153": [5.3, -5.1, -4.52], "Al149": [3.08, 4.94, -6.39], "O105": [4.12, -4.71, -6.05], "O268": [-4.84, -2.51, -6.84], "Ga12": [5.04, -1.07, -7.31], "O74": [-4.74, -0.72, -8.66], "O130": [2.83, 5.12, -8.12], "O246": [-5.22, 5.13, -8.02], "In40": [4.29, -4.74, -9.04], "O90": [3.54, -3.08, -10.05], "O103": [-4.8, -3.63, -9.66], "O78": [4.66, 4.72, -10.46]}}, "higher_forms_without_the_electronic_search": {"r²SCAN": [{"eV_higher": 0.33, "net_spin_moment_mu_B": 0, "new_bonds_angstrom": {"O82–Al176": 2.1, "O139–Al141": 1.95, "Al150–N271": 1.82, "Al158–N271": 1.82, "Al167–N271": 1.83, "O236–N271": 1.6}, "broken_bonds_angstrom": {"O82–Al149": 2.61, "O139–Al142": 2.96, "Al151–O236": 2.62}}, {"eV_higher": 0.44, "net_spin_moment_mu_B": 0, "new_bonds_angstrom": {"O73–Al151": 1.98, "O82–Al176": 2.04, "O86–Al185": 2.17, "O139–Al141": 1.99, "Al146–O213": 1.95, "Al158–N271": 1.84, "Al167–O200": 1.88, "Al167–N271": 1.8, "Al187–O249": 2.03, "O201–N271": 1.54}, "broken_bonds_angstrom": {"Ga9–O89": 2.58, "O82–Al149": 2.72, "Al141–O219": 2.59, "Al151–O233": 2.31, "Al167–O201": 2.41, "Al184–O200": 3.0}}, {"eV_higher": 0.65, "net_spin_moment_mu_B": 0, "new_bonds_angstrom": {"O82–Al176": 2.05, "O105–Al153": 2.0, "O139–Al141": 2.02, "Al147–O259": 1.85, "Al150–N271": 1.83, "Al158–N271": 1.83, "Al163–O254": 2.16, "Al167–N271": 1.85, "Al190–O211": 1.95, "Al192–O216": 2.14, "O236–N271": 1.6}, "broken_bonds_angstrom": {"Ga12–O259": 2.71, "In40–O105": 2.87, "O139–Al142": 2.95, "Al145–O211": 2.6, "Al147–O233": 2.46, "Al151–O236": 2.74, "Al188–O229": 2.57}}, {"eV_higher": 0.77, "net_spin_moment_mu_B": 0, "new_bonds_angstrom": {"O73–Al151": 1.94, "O82–Al176": 2.1, "O139–Al141": 2.01, "Al150–N271": 1.85, "Al158–N271": 1.87, "Al167–N271": 1.86, "O219–N271": 1.55}, "broken_bonds_angstrom": {"O82–Al149": 2.69, "Al141–O219": 3.06, "Al150–O199": 3.0, "Al151–O233": 2.52}}, {"eV_higher": 0.83, "net_spin_moment_mu_B": 0, "new_bonds_angstrom": {"O82–Al176": 2.15, "O86–Al185": 1.9, "O139–Al141": 2.07, "Al150–N271": 1.87, "Al158–O208": 1.95, "Al159–N271": 2.04, "Al167–N271": 1.88, "O199–N271": 1.59}, "broken_bonds_angstrom": {"O82–Al149": 2.63, "Al145–O199": 2.31, "Al188–O229": 2.5}}]}}, {"charge": "0", "formation_energy_eV": {"HSE06": 5.72, "HISS": 5.85, "r²SCAN": 5.66}, "in_HSE06": {"net_spin_moment_mu_B": 1, "atoms": [{"atom": "N271", "bonds_angstrom": {"Al167": 1.793, "Al150": 1.813, "Al158": 1.835}, "bond_angles_degrees": [97.6, 127.7, 133.7], "iao_charge": -0.78}], "new_bonds_angstrom": {"Al150–N271": 1.81, "Al158–N271": 1.84, "Al167–N271": 1.79}, "largest_move_of_a_host_atom_angstrom": {"within 5 Å": 0.17, "beyond": 0.08}, "hirshfeld_spins": {"N271": 0.72}, "hyperfine_couplings_MHz": [{"atom": "N271", "isotope": "N-14", "isotropic": 17.3, "principal_values": [-21.3, -20.8, 94.0]}, {"atom": "Al167", "isotope": "Al-27", "isotropic": -34.1, "principal_values": [-36.6, -35.2, -30.4]}, {"atom": "Al158", "isotope": "Al-27", "isotropic": -32.8, "principal_values": [-34.8, -33.5, -30.0]}, {"atom": "Al150", "isotope": "Al-27", "isotropic": -32.7, "principal_values": [-34.4, -34.0, -29.7]}], "localised_orbitals": [{"eV": 0.06, "spin": "down", "filling": 1.0, "share_on_the_near_atoms": 0.72, "largest_shares": {"N271": 0.32, "O199": 0.11, "O201": 0.08, "O236": 0.07}}, {"eV": 3.49, "spin": "down", "filling": 0.0, "share_on_the_near_atoms": 0.96, "largest_shares": {"N271": 0.7}}], "included_correction_for_periodic_images_eV": 0.0, "near_atoms_angstrom": {"N271": [0.0, 0.0, 0.0], "Al167": [1.55, 0.18, -0.88], "Al150": [-1.67, -0.09, -0.71], "Al158": [-0.44, -0.47, 1.72], "O236": [-1.82, -1.34, 1.05], "O201": [2.47, 0.24, 0.59], "O270": [-1.32, -1.62, -1.73], "O220": [1.32, 1.73, -1.7], "O219": [-2.45, 1.28, 0.43], "O199": [-1.55, 1.48, -1.81], "O267": [1.05, -1.01, 2.56], "O249": [-1.04, 1.03, 2.56], "O213": [2.18, -1.02, -2.04], "Al159": [-1.43, 2.59, 1.38], "Al183": [-0.11, 2.07, -2.66], "Al152": [2.59, 0.14, 2.39], "O196": [0.94, -3.24, -1.14]}}, "change of HSE06's formation energy in a cell of twice the area, eV": -0.01}, {"charge": "−1", "formation_energy_eV": {"HSE06": 8.35, "HISS": 9.18, "r²SCAN": 7.51}, "in_HSE06": {"net_spin_moment_mu_B": 0, "atoms": [{"atom": "N271", "bonds_angstrom": {"Al167": 1.795, "Al158": 1.818, "Al150": 1.848, "Al159": 2.068}, "bond_angles_degrees": [92.1, 95.0, 96.0, 111.7, 115.8, 136.6], "iao_charge": -1.15}, {"atom": "O97", "bonds_angstrom": {"Al170": 1.799, "Al165": 1.875, "Ga9": 1.923}, "bond_angles_degrees": [105.3, 115.1, 133.1], "iao_charge": -0.85, "iao_charge_in_the_clean_stack": -0.84}, {"atom": "Al187", "bonds_angstrom": {"O92": 1.788, "O251": 1.788, "O99": 1.794, "O249": 1.936}, "bond_angles_degrees": [90.3, 95.8, 106.8, 116.6, 116.9, 121.3], "iao_charge": 1.32, "iao_charge_in_the_clean_stack": 1.32}], "new_bonds_angstrom": {"O86–Al185": 2.05, "Al150–N271": 1.85, "Al158–N271": 1.82, "Al159–N271": 2.07, "Al167–N271": 1.79, "Al187–O249": 1.94}, "broken_bonds_angstrom": {"O97–Al187": 2.46}, "largest_move_of_a_host_atom_angstrom": {"within 5 Å": 0.57, "beyond": 0.24}, "localised_orbitals": [{"eV": 0.77, "spin": "both", "filling": 1.0, "share_on_the_near_atoms": 0.89, "largest_shares": {"N271": 0.46, "O236": 0.12, "O199": 0.09}}, {"eV": 0.98, "spin": "both", "filling": 1.0, "share_on_the_near_atoms": 0.91, "largest_shares": {"N271": 0.48, "O201": 0.1, "O199": 0.08}}], "included_correction_for_periodic_images_eV": 0.1, "near_atoms_angstrom": {"N271": [-0.12, 0.6, 0.23], "Al167": [1.37, 0.31, -0.71], "Al150": [-1.61, -0.11, -0.61], "Al158": [-0.36, -0.46, 1.69], "O236": [-1.7, -1.36, 0.97], "O201": [2.47, 0.24, 0.62], "O270": [-1.19, -1.57, -1.7], "Al159": [-1.09, 2.24, 1.04], "O220": [1.33, 1.74, -1.77], "O199": [-1.61, 1.47, -1.84], "O219": [-2.57, 1.18, 0.46], "O213": [2.15, -0.97, -1.77], "O267": [1.1, -1.05, 2.52], "O249": [-0.85, 0.99, 2.73], "Al183": [-0.15, 2.07, -2.67], "Al152": [2.61, 0.12, 2.4], "O196": [0.93, -3.29, -1.06], "O251": [0.31, 3.18, 1.81], "Al187": [0.46, 2.28, 3.35], "O99": [1.95, 1.35, 3.74], "Al165": [0.85, 4.98, 1.98], "O92": [-0.5, 2.86, 4.74], "O97": [1.31, 4.55, 3.75], "Al170": [3.08, 4.85, 3.86], "Ga9": [0.36, 4.65, 5.41]}}, "change of HSE06's formation energy in a cell of twice the area, eV": 0.0, "higher_forms_without_the_electronic_search": {"r²SCAN": [{"eV_higher": 0.05, "net_spin_moment_mu_B": 0, "new_bonds_angstrom": {"Al150–N271": 1.83, "Al158–N271": 1.8, "Al159–N271": 2.27, "Al167–N271": 1.78}}, {"eV_higher": 0.08, "net_spin_moment_mu_B": 0, "new_bonds_angstrom": {"Al146–O213": 2.18, "Al150–N271": 1.76, "Al158–N271": 1.76, "Al167–N271": 1.73}, "broken_bonds_angstrom": {"Al150–O236": 2.53}}]}}], "to_add_to_HSE06's_formation_energies_eV": {"with O from amorphous Al₂O₃ that is in equilibrium with the element Al": -5.0}, "agreement_of_the_functionals": {"formation_energies_of_one_sign": "4 of 7"}, "run_times": ["r²SCAN relaxation in our DFT code, 40 runs (270 atoms): 71 to 1,534 s each on 16 vCPUs (AMD EPYC, AMD EPYC 9755, Intel Xeon, Intel Xeon 6975P-C).", "search of the defect's forms with the learned potential PET-MAD, 2 runs (270 atoms): 160 to 176 s each on 16 vCPUs (Intel Xeon).", "r²SCAN single point with a search for lower states in our DFT code, 10 runs (270 atoms): 135 to 444 s each on 16 vCPUs (AMD EPYC, Intel Xeon).", "r²SCAN rough single points on the proposed forms in our DFT code, 4 runs (270 atoms): 90 to 321 s each on 16 vCPUs (AMD EPYC, Intel Xeon).", "relaxations with a learned potential, and not DFT, 12 runs (270 atoms): 9 to 20 s each on one shared H100.", "r²SCAN relaxation in our DFT code, 4 runs (270 atoms): 15 to 26 s each on one H100.", "r²SCAN single point with a search for lower states in our DFT code (270 atoms): 15 s on one H100.", "HSE06 relaxation in our DFT code (270 atoms): 19 s on one H200.", "HSE06 single point with a search for lower states in our DFT code (270 atoms): 35 s on one H200.", "HSE06 relaxation in our DFT code, 3 runs (270 atoms): 568 to 1,235 s each on 16 vCPUs (AMD EPYC, Intel Xeon).", "HSE06 relaxation in our DFT code (270 atoms): 782 s on 32 vCPUs (AMD EPYC).", "HSE06 relaxation in our DFT code, 12 runs (270 to 540 atoms): 18 to 126 s each on one H100.", "HSE06 single point with a search for lower states in our DFT code, 14 runs (270 atoms): 38 to 259 s each on one H100.", "HISS single point with a search for lower states in our DFT code, 8 runs (270 atoms): 52 to 63 s each on one H100.", "TASK single point with a search for lower states in our DFT code, 7 runs (270 atoms): 13 to 16 s each on one H100.", "TASK single point with a search for lower states in our DFT code (270 atoms): 129 s on 16 vCPUs (AMD EPYC).", "HSE06 relaxation in our DFT code (540 atoms): 555 s on 60 vCPUs (Intel Xeon)."]}